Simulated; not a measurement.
{"formula": "Bi3ScSe6", "space_group": "P2_1/m", "property": "surface energy and band edges", "of": {"face": "(1 0 -1)", "termination": "Bi (out of BiSe), with Se (out of BiSe) at 1.19 Å and Se at 1.98 Å beneath it as cut"}, "method": {"name": "r²SCAN+rVV10 on a slab, with HSE06 for the band edges that are marked so", "program": "dft", "known_error": "In our tests on ten faces, ionisation energies were on average 0.4 eV off in HSE06 and 0.8 in r²SCAN, and up to 1.1 and 1.7 too low (MgO), and seven faces' affinities 0.3 and 0.4 eV off on average, and up to 0.9 and 1.2; the surface energy is untested."}, "notes": ["The band edges are the crystal's own, and leave out the face's states in the gap.", "The cut isn't flat, but goes round some atoms.", "The slab is bare and stoichiometric. A learned potential (PET-OMat) chose its cut and starting positions, from which r²SCAN+rVV10 relaxed it, with its middle held. A reconstruction may have been missed.", "The remaining notes are on the crystal's structure and ground state.", "The ground state's band edges weren't searched for again with spin–orbit coupling, so its gap with that may be too wide. The ground state's two gaps alone don't show whether spin–orbit coupling has inverted the bands.", "Without spin–orbit coupling, the gap in r²SCAN+rVV10 of a compound of Pb, Bi or Po can be far wider than the real one, as it is in PbTe and Bi₂Te₃.", "With spin–orbit coupling a gap in r²SCAN+rVV10 is usually too narrow, unless the bands are inverted, so it needn't be nearer the real one than the gap without."], "caution": "Some of these results are doubtful; see the notes after them.", "structure": {"cell": {"a": 11.998, "b": 4.002, "c": 11.853, "beta": 106.01}, "sites": [["Bi", "2e", 0.018, 0.25, 0.3062], ["Bi", "2e", 0.4102, 0.25, 0.8518], ["Bi", "2e", 0.6626, 0.25, 0.5791], ["Sc", "2e", 0.8193, 0.25, 0.9659], ["Se", "2e", 0.0402, 0.25, 0.9043], ["Se", "2e", 0.2102, 0.25, 0.2216], ["Se", "2e", 0.3768, 0.25, 0.0726], ["Se", "2e", 0.4082, 0.25, 0.5886], ["Se", "2e", 0.7534, 0.25, 0.1869], ["Se", "2e", 0.8786, 0.25, 0.5279]], "relaxed_in": "r²SCAN+rVV10", "starting_structure": "a calculated one from the Alexandria database", "slab": {"atoms": 60, "thickness_A": 28.6, "surface_cell": {"a": 4.0, "b": 14.35, "gamma": 90.0}}}, "values": {"surface_energy_J_per_m2": 0.3, "ionisation_energy_eV": 4.59, "electron_affinity_eV": 3.68, "ionisation_energy_hse06_eV": 4.74, "electron_affinity_hse06_eV": 3.57, "gap_at_face_eV": 0.67, "empty_surface_states_below_conduction_bottom_eV": 0.24, "tensile_surface_stress_averaged_over_directions_N_per_m": 0.9, "outer_atoms_move_out_from_slab_middle_A": {"Bi": 0.04}}, "ground_state": {"method": "r²SCAN+rVV10", "program": "dft", "energy_above_hull_meV_per_atom": 85, "magnetic_order": "none"}, "notes_on_the_results": {"notes": ["Relaxing moves Se atoms by up to 1.4 Å, so the values are of a face that has rearranged, and may no longer end as it was cut.", "The surface stress isn't converged with thickness: a thinner slab gives 0.6 N/m.", "The cut breaks 10.4 Bi–Se (3.11 to 3.17 Å) bonds per nm², besides 3.5 Bi–Se (3.48 Å) contacts, for the two new faces together.", "The values leave out spin–orbit coupling, which takes the crystal's gap from 0.91 to 0.35 eV, and can move both band edges. If it inverts the bands, the real face may have states that cross the gap."]}, "run_times": {"this_property": ["The learned potential PET-OMat, first guess at the structure, which DFT may not use (20 atoms): 8 s on 4 vCPUs (Intel Xeon).", "The learned potential PET-OMat, screening and relaxations of candidate slabs, 3 runs (at most 128 atoms): from 47 s (1 face) to 8.9 min (13 faces) on 16 vCPUs, summing to 10 min.", "r²SCAN+rVV10 relaxation in a fixed cell (40 atoms, 8 k-points, cell with vacuum, 8 steps): 47 s on 16 vCPUs (AMD EPYC).", "r²SCAN+rVV10 relaxation in a fixed cell (20 atoms, 8 k-points, cell with vacuum, 6 steps): 33 s on 4 vCPUs (Intel Xeon 6975P-C).", "r²SCAN+rVV10 single point (40 atoms, 14 k-points, cell with vacuum): 3 s on one H100 GPU.", "r²SCAN+rVV10 single point, 4 runs (20 atoms): from 15 s (63 k-points) to 37 s (21 k-points, cell with vacuum) on 4 vCPUs, summing to 1.8 min.", "r²SCAN+rVV10 relaxation in a fixed cell, 6 runs (cell with vacuum): from 13 s (20 atoms, 8 k-points, 7 steps) to 65 s (60 atoms, 12 k-points, 7 steps) on 16 vCPUs, summing to 4.2 min.", "r²SCAN+rVV10 single point, 7 runs (cell with vacuum): from 9 s (20 atoms, 21 k-points) to 41 s (60 atoms, 14 k-points) on 16 vCPUs (AMD EPYC), summing to 2.5 min.", "r²SCAN+rVV10 single point, 3 runs (20 atoms, 8 k-points, cell with vacuum): 29 to 38 s each on 4 vCPUs, summing to 1.7 min.", "r²SCAN+rVV10 single point with band energies, 5 runs: from 7 s (20 atoms, 36 k-points, bands at 1 k-point) to 2.1 min (60 atoms, 14 k-points, bands at 21 k-points, cell with vacuum) on 16 vCPUs, summing to 4.7 min.", "r²SCAN+rVV10 single point with band energies (20 atoms, 18 k-points, bands at 1 k-point): 28 s on 4 vCPUs (Intel Xeon).", "HSE06 single point with band energies (20 atoms, 36 k-points, bands at 7 k-points): 33 s on 32 vCPUs (AMD EPYC).", "HSE06 single point, 4 runs (8 k-points, cell with vacuum): from 39 s (20 atoms) to 2.4 min (40 atoms) on 16 vCPUs, summing to 6.5 min.", "Together these used 8.4 vCPU-hours and 3 s of an H100.", "These runs were for 4 cuts of its faces together."]}}